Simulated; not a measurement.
{"formula": "C22H30N4O2", "space_group": "P-1", "property": "band gap", "method": {"name": "HSE06, without phonons or spin–orbit coupling, but for the values that name the coupling", "program": "dft", "known_error": ""}, "notes": ["HSE06's band edges were sought on its k-mesh, at points where the ground state's bands lie at or near their edges, and where its own levels pointed to a narrower gap. So a place that symmetry doesn't fix is usually taken from those bands, and is only rough.", "Coordinates of k are in the reciprocal axes of the conventional cell."], "values": {"band_gap_eV": 2.44, "gap_type": "indirect, but nearly direct", "valence_top_at": "near k = (−0.17, 0.38, 0.33)", "conduction_bottom_at": "zone-boundary point k = (0.5, 0.5, 0)", "least_direct_gap_eV": 2.45, "least_direct_gap_at": "zone-boundary point k = (0.5, 0.5, 0)", "band_gap_with_spin_orbit_eV": 2.44}, "structure": {"cell": {"a": 6.759, "b": 8.156, "c": 9.533, "alpha": 78.25, "beta": 68.61, "gamma": 82.96}, "sites": [["C", "2i", 0.0428, 0.1656, 0.0687], ["C", "2i", 0.0478, 0.4094, 0.1824], ["C", "2i", 0.0508, 0.456, 0.7478], ["C", "2i", 0.0623, 0.6931, 0.8632], ["C", "2i", 0.2116, 0.2004, 0.4773], ["C", "2i", 0.2522, 0.1588, 0.6276], ["C", "2i", 0.2708, 0.4148, 0.72], ["C", "2i", 0.2808, 0.6488, 0.8391], ["C", "2i", 0.3511, 0.864, 0.2532], ["C", "2i", 0.3819, 0.5139, 0.7686], ["C", "2i", 0.4016, 0.7556, 0.3877], ["H", "2i", 0.0407, 0.6181, 0.2861], ["H", "2i", 0.1036, 0.1439, 0.7246], ["H", "2i", 0.1192, 0.1045, 0.4683], ["H", "2i", 0.122, 0.3205, 0.4682], ["H", "2i", 0.2114, 0.1381, 0.0521], ["H", "2i", 0.216, 0.379, 0.1615], ["H", "2i", 0.1817, 0.8998, 0.2859], ["H", "2i", 0.2937, 0.8306, 0.9308], ["H", "2i", 0.3425, 0.0384, 0.6353], ["H", "2i", 0.3599, 0.2079, 0.3793], ["H", "2i", 0.3183, 0.639, 0.4267], ["H", "2i", 0.3466, 0.8203, 0.4862], ["H", "2i", 0.396, 0.7975, 0.1567], ["H", "2i", 0.4367, 0.9793, 0.2155], ["H", "2i", 0.4529, 0.5151, 0.2438], ["O", "2i", 0.3935, 0.7372, 0.8858], ["N", "2i", 0.0587, 0.9321, 0.9716], ["N", "2i", 0.3716, 0.2835, 0.6481]], "relaxed_in": "r²SCAN+rVV10", "starting_structure": "a measured one from the Crystallography Open Database"}, "ground_state": {"method": "r²SCAN+rVV10", "program": "dft", "energy_above_hull_meV_per_atom": 157, "band_gap_eV": 1.86, "magnetic_order": "none"}, "notes_on_the_results": {"notes": ["Spin–orbit coupling doesn't change the gap in r²SCAN on this structure, and so is taken not to change HSE06's.", "The remaining notes are on the crystal's structure and ground state.", "Its volume ends 6% smaller than in the measured structure from which it began. The calculation leaves out thermal and zero-point expansion."]}, "run_times": {"this_property": ["HSE06 single point with band energies (58 atoms, 24 k-points, bands at 7 k-points): 32 s on 32 vCPUs (Intel Xeon).", "r²SCAN single point, 2 runs (58 atoms): 8 s (24 k-points) and 26 s (96 k-points) on 16 vCPUs (Intel Xeon).", "r²SCAN single point with band energies, 3 runs (58 atoms, 24 k-points): from 14 s (bands at 30 k-points) to 28 s (bands at 94 k-points) on 16 vCPUs (Intel Xeon), summing to 59 s.", "r²SCAN+SOC single point with band energies (58 atoms, 24 k-points, with a search for the band edges over many further k-points): 37 s on 16 vCPUs (Intel Xeon).", "Together these used 52 vCPU-minutes.", "Of these, the runs added for a study of the band edges with spin–orbit coupling (methods run: r²SCAN, r²SCAN+SOC) used 35 vCPU-minutes.", "A calculation may also rest on runs that weren't added for it."]}}